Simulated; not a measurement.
{"formula": "SrGe", "space_group": "Pnma", "property": "relaxed structure and formation energy", "method": {"name": "r²SCAN", "program": "dft", "known_error": "On alloys and other crystals with few anions or none in our tests, it missed measured formation enthalpies by 0.05 eV per atom and volumes by 1.5% on average. Its competing phases and elements may have used any of our builds. Put on one zero, their energies agreed within 0.13 meV per atom in nine of ten, but about one magnetic run in fifty ended in another state."}, "notes": ["A learned potential took the relaxation's first steps, and DFT finished it. No distortion of lower symmetry was looked for, except any that an order of spins or orbitals brings, so the crystal may be unstable against one.", "The states at the Fermi level are averaged over about 0.1 eV.", "The formation energy is relative to fcc Sr (ferromagnetic in r²SCAN, unlike the real metal; the moments lower that metal by about 8 meV per Sr atom) and diamond Ge."], "values": {"formation_energy_eV_per_atom": -0.707, "energy_above_hull_meV_per_atom": 15, "cohesive_energy_eV_per_atom": 3.54, "band_gap_eV": 0.0, "states_at_fermi_level_per_eV_per_atom": 0.23, "unenhanced_sommerfeld_coefficient_mJ_per_K2_per_mol_of_atoms": 0.54, "density_g_per_cm3": 4.65, "volume_Å3_per_atom": 28.64, "magnetic_order": "none", "dimensions_of_bonding": 3, "is_polar": false, "nearest_neighbours_Å": {"Ge–Ge": 2.62, "Sr–Ge": 3.27}, "neighbours": {"Sr": "7 Ge at 3.27 to 3.48 Å and 8 Sr (4 at 3.91, 2 at 4.10 and 2 at 4.16 Å)", "Ge": "2 Ge at 2.62 Å (105° apart) and 7 Sr at 3.27 to 3.48 Å"}, "lowest_mixture_of_other_formulas": [{"formula": "Sr7Ge6", "space_group": "Pnma", "share_of_atoms": 0.65, "formation_energy_eV_per_atom": -0.695, "structure_is_from": "the Materials Project"}, {"formula": "Sr3Ge4", "space_group": "P6_3/m", "share_of_atoms": 0.35, "formation_energy_eV_per_atom": -0.654, "structure_is_by_analogy": true}], "energy_above_that_mixture_meV_per_atom": -26}, "measured": ["Measured on SrGe (Cmcm): volume 28.46 Å³/atom (diffraction)."], "structure": {"cell": {"a": 8.951, "b": 4.164, "c": 6.148}, "sites": [["Sr", "4c", 0.1816, 0.25, 0.1134], ["Ge", "4c", 0.0368, 0.25, 0.6172]], "relaxed_in": "r²SCAN", "before_relaxation": {"source": "a calculated one from the Alexandria database", "space_group": "Pnma", "cell": {"a": 8.973, "b": 4.203, "c": 6.187}, "sites": [["Sr", "4c", 0.1813, 0.25, 0.1128], ["Ge", "4c", 0.0369, 0.25, 0.618]]}}, "notes_on_the_results": {"notes": ["The hull is built from a list of measured and predicted phases of these elements, in the same method. Most of those were relaxed by a learned potential and then loosely by DFT, which in a few left the potential's cell as it was. Where a further search of such a phase's structure and magnetic order ended lower and lowers the hull, that result counts.", "The crystal lies 15 meV per atom above another structure of this formula, a measured one (COD 2311053) in space group Cmcm. That structure has a formation energy of −0.721 eV per atom and 28.8 Å³ per atom, and is listed with 4 atoms in its primitive cell. On its own mesh of k-points, that structure's gap is zero in r²SCAN.", "The relaxed crystal is itself among the listed phases, one built by analogy with a form of SrSi.", "No moments survive from a start with parallel spins.", "Its electrons could fill whole bands, but these overlap the next by at least 0.84 eV."]}, "run_times": {"relaxation_and_ground_state": ["The learned potential PET-MAD, first guess at the structure, which DFT may not use (8 atoms): 8 s on 4 vCPUs (AMD EPYC).", "r²SCAN single point, 4 runs (8 atoms): from 13 s (54 k-points, spin-polarised) to 21 s (384 k-points) on 4 vCPUs (AMD EPYC), summing to 67 s.", "r²SCAN relaxation (8 atoms, 168 k-points, 6 steps): 11 s on 16 vCPUs (AMD EPYC).", "r²SCAN single point with band energies, 2 runs (8 atoms, 210 k-points): 9 s (bands at 192 k-points) and 15 s (bands at 554 k-points) on 16 vCPUs (AMD EPYC).", "r²SCAN single point with band energies, 2 runs (8 atoms, 210 k-points): 15 s (bands at 17 k-points) and 16 s (bands at 10 k-points) on 4 vCPUs (AMD EPYC).", "Together these used 16 vCPU-minutes."]}}